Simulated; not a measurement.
{"formula": "YTaPt6", "space_group": "P4/mmm", "property": "orbital make-up of the electronic states", "method": {"name": "r²SCAN, with Löwdin's projections of the states", "program": "our DFT code", "known_error": "In our tests on 61 crystals, our DFT code and VASP agreed within 0.05 eV on a centre and 1 point on a share nine times in ten, but another choice of orbitals often changes a share by 10 to 60% of itself, and typically moves a centre by 0.1 eV, or by 0.3 for an early metal's d and 0.7 for a metal's p."}, "notes": ["Our DFT code projects the states on free atoms' orbitals, made orthogonal by Löwdin's method, and our own script averages over energy, so counts and shares are approximate.", "A shell's centre is the mean energy of the middle 80% of its filled states, over all its element's atoms, and its marks are the means around their 10% and 90% points. Its count includes its share of the bonds, so a formally empty shell has one too.", "Energies are from the Fermi level, and states are counted down to −12 eV, or −17 for Y 4d and Ta 5d. A shell may have gaps between its marks, so its centre is a mean and needn't be a level. Weight in a distant band can pull a mark far out, and the centre too.", "Densities of states are of both spins, and are converged to about 5%, except beside narrow peaks and in dips. Those at the Fermi level are averaged over about 0.1 eV, so beside a steep edge they take in its tail.", "The rest of the states lies in shells that aren't named, such as most elements' outer s, or in no orbital, as between the atoms. Most metals' empty p shells aren't projected on, so their neighbours' counts and shares take in part of that weight.", "The d shell of Y is wide enough to take in part of the neighbours' states, so its weight in the filled states and at the Fermi level can be too high.", "These states are calculated without spin–orbit coupling, which would split Pt 5d and Ta 5d."], "structure": {"cell": {"a": 4.031, "c": 8.078}, "sites": [["Y", "1a", 0, 0, 0], ["Ta", "1b", 0, 0, 0.5], ["Pt", "1c", 0.5, 0.5, 0], ["Pt", "1d", 0.5, 0.5, 0.5], ["Pt", "4i", 0, 0.5, 0.2656]], "relaxed_in": "r²SCAN", "starting_structure": "a calculated one from the Alexandria database"}, "values": {"filled_shells": {"Y 4d": {"electrons_per_atom": 2.2, "centre_eV": -4.29, "lower_mark_eV": -6.8, "upper_mark_eV": -1.8}, "Ta 5d": {"electrons_per_atom": 3.7, "centre_eV": -4.78, "lower_mark_eV": -7.3, "upper_mark_eV": -1.8}, "Pt 5d": {"electrons_per_atom": 8.9, "centre_eV": -4.27, "lower_mark_eV": -6.6, "upper_mark_eV": -1.9}}, "states_at_the_fermi_level_per_eV_per_atom": 0.13, "mean_states_per_eV_per_atom_in_ranges_from_the_fermi_level": {"−1.5 to 0 eV": 0.34, "−0.3 to 0 eV": 0.049, "0 to 0.3 eV": 0.5, "0 to 1.5 eV": 0.93}, "shares_at_the_fermi_level_percent": {"Ta 5d": 50, "Pt 5d": 29, "Y 4d": 3, "the rest": 18}, "states_at_the_fermi_level_per_eV_per_atom_of_its_element": {"Y 4d": 0.026, "Ta 5d": 0.5, "Pt 5d": 0.048}}, "ground_state": {"method": "r²SCAN", "program": "our DFT code", "energy_above_hull_meV_per_atom": 6, "magnetic_order": "none"}, "notes_on_the_results": {"notes": ["Within 1.5 eV of the Fermi level the density of states, per eV and atom and averaged over about 0.1 eV, is highest (1.61) at +0.95 eV. It stays above half of that from +0.28 to +1.33 eV. Within 1.5 eV of the Fermi level it is lowest (0.026) at −0.30 eV."]}, "run_times": {"this_property": ["Our DFT code, r²SCAN single point with density of states (8 atoms, 405 k-points, 2,048-point k-mesh for the density of states): 49 s on 4 vCPUs (AMD EPYC)."]}}